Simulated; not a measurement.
{"formula": "Y2ScMgC", "space_group": "P4/mmm", "property": "optical response and colour of a metal", "method": {"name": "r²SCAN", "program": "dft", "known_error": "In our tests on 21 metals, its reflectance near 633 nm missed the measured one by 4 percentage points in the median, but by 19 to 28 in copper, TiN and AuAl₂, and in an earlier test by 38 in VN."}, "notes": ["The spectrum is that of independent particles, without local fields or spin–orbit coupling. The free electrons' damping isn't calculated, but taken as 0.1 eV. The transitions between bands are smeared by 0.1 eV, and their lifetimes, which would smooth peaks and dips, are left out.", "A reflectance is a flat surface's at normal incidence, and the colour is that of its mirror reflection in daylight. They and ε are means over polarisations. The film is free-standing and has that mean ε, and the sunlight is AM1.5G. The sphere is far smaller than the wavelength, and a value for a range is a mean over photon energy. The dip is the lowest clear local minimum from 390 to 750 nm, and its place is only rough.", "These are the figures of the magnetic order that is given, and can change much with that order. The plasma energy and colour can be far off if the moments are false.", "The lowest plasmon is taken as the first energy at which ε₁ rises through zero with an ε₂ under 2, or under 5 if that zero is sharp. The strongest peak of energy loss can lie far higher. Over 8 eV ε₁ often grazes zero, so the plasmon can be many eV wide, and another zero could have counted. Its energy hasn't been tested against measurement."], "caution": "The crystal's structure or ground state is in some doubt; see the notes after the results.", "values": {"unscreened_plasma_energy_of_free_electrons_eV": 2.16, "least_unscreened_plasma_energy_over_polarisations_eV": 1.82, "polarisation_of_plasmon_and_onset": "along c", "lowest_plasmon_eV": 12.25, "interband_onset_eV": null, "reflectance_percent": {"450 nm": 49, "550 nm": 44, "633 nm": 44, "650 nm": 43}, "permittivity_at_633_nm": {"ε1": 6.6, "ε2": 15}, "dip_in_reflectance": {"wavelength_nm": 720, "reflectance_percent": 40}, "interband_ε2": {"0.5 eV": 22, "0.75 eV": 20, "1 eV": 17, "1.25 eV": 19, "1.5 eV": 14, "2 eV": 15, "3 eV": 11, "5 eV": 5.2}, "colour_CIELAB": {"L*": 73, "a*": 2, "b*": -4, "C*": 4}, "sunlight_absorbed_by_an_opaque_piece_percent": 54, "daylight_through_a_10_nm_film_percent": 30, "width_of_hyperbolic_range_eV": 0.0, "absorption_of_a_small_sphere_in_water_um2_per_um3": {"400 to 700 nm": 16, "700 to 1350 nm": 7.0}, "mean_interband_ε2_from_800_to_2500_nm": 18}, "structure": {"cell": {"a": 5.04, "c": 4.538}, "sites": [["Y", "2e", 0, 0.5, 0.5], ["Sc", "1a", 0, 0, 0], ["Mg", "1c", 0.5, 0.5, 0], ["C", "1b", 0, 0, 0.5]], "relaxed_in": "r²SCAN", "starting_structure": "a calculated one from the Alexandria database"}, "ground_state": {"method": "r²SCAN", "program": "dft", "energy_above_hull_meV_per_atom": 17, "magnetic_order": "ferromagnetic", "kind_of_order_is_decided_in_this_method": false}, "notes_on_the_results": {"notes": ["The free electrons' plasma energy is 2.16 eV (1.8 across c and 2.7 along c). The plasmon is given for light polarised along c, where the crystal conducts best. That polarisation's ε₁ first rises through zero at 1.08 eV, but with an ε₂ of 14 that is too damped to count as a plasmon. The lowest zero that is sharp, or has little loss, is the plasmon at 12.25 eV.", "Up to 8 eV, the mean ε₂ of the transitions between bands has a local peak of 6.0 at 5.3 eV. For light polarised along c, the ε₂ of the transitions between bands is already over 1 at 0.3 eV, the lowest energy that is looked at, so no onset is given. A clear window, in which it stays under 1 just above the plasmon, is looked for only where the plasmon lies under 5 eV.", "Between 0.5 and 5 eV, a small sphere of it in water absorbs with its most prominent peak at 4.12 eV, where its cross-section for each volume is 76 μm² per μm³ and ε is −1.4 + 4.4i for the polarisation that absorbs most. The sphere's plasmon needs ε₁ near −3.5 and a small ε₂.", "From 0.40 eV to 1.07 eV, ε₁ is negative for one polarisation and positive for another, and that is the widest of several such stretches. But to count as hyperbolic it has to be larger in size than ε₂ in both, and no such range is 0.05 eV wide. Within that stretch it comes nearest at 0.53 eV, where ε is 7.6 + 22i across c and −11 + 30i along c.", "The remaining notes are on the crystal's structure and ground state.", "The magnetic order is undecided, since the lowest states are too close to rank with confidence. DFT often gives a metal weak moments that the real one lacks, so this one's may not be real."]}, "run_times": {"this_property": ["r²SCAN single point with independent-particle optics (5 atoms, 768 k-points, 384-point k-mesh for the optics, 72 bands, k·p interpolation between the k-points, spin-polarised): 42 s on 4 vCPUs (AMD EPYC)."]}}